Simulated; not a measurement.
{"formula": "CeThTiN4", "space_group": "Cmcm", "property": "Bader charges", "method": {"name": "r²SCAN, with Bader's analysis of the density", "program": "our DFT code", "known_error": "In our tests on over 100 crystals, our DFT code's and VASP's mean charges of an element differed by 0.01 e in the median, and by about 0.3 e at most, in perchlorates, where our DFT code's match a calculation with all the electrons."}, "notes": ["Sites are numbered by element in the order of the structure's list, and are given only where an element's atoms differ by 0.05 e or more.", "A Bader charge is not an oxidation state: in a salt it's usually smaller, and in an alloy it also counts how the atoms share the space.", "Our own script averages the atoms' charges, and gives any maximum of the density on a bond between two like atoms of a non-metal or metalloid to those atoms.", "The values leave out spin–orbit coupling."], "caution": "The crystal's structure or ground state is in some doubt; see the notes after the results.", "values": {"mean_charges_e": {"Ce": 2.03, "Th": 2.45, "Ti": 2.06, "N": -1.64}, "charges_of_unlike_sites_e": {"N1": -1.7, "N2": -1.59, "N3": -1.63}, "mean_basin_volumes_Å3": {"Ce": 16.8, "Th": 18.2, "Ti": 6.9, "N": 13.2}}, "structure": {"cell": {"a": 5.533, "b": 12.312, "c": 5.557}, "sites": [["Ce", "4c", 0, 0.1055, 0.25], ["Th", "4c", 0, 0.3877, 0.25], ["Ti", "4c", 0, 0.7422, 0.25], ["N", "4c", 0, 0.5762, 0.25], ["N", "4c", 0, 0.9312, 0.25], ["N", "8d", 0.25, 0.25, 0]], "relaxed_in": "r²SCAN", "starting_structure": "a calculated one from the Alexandria database"}, "ground_state": {"method": "r²SCAN", "program": "our DFT code", "energy_above_hull_meV_per_atom": 34, "magnetic_order": "none"}, "notes_on_the_results": {"notes": ["The remaining notes are on the crystal's structure and ground state.", "In r²SCAN, a gap as narrow as this crystal's is often half the real one, or less."]}, "run_times": {"this_property": ["Our DFT code, r²SCAN single point with Bader charges (14 atoms, 200 k-points): 67 s on 4 vCPUs (Intel Xeon)."]}}